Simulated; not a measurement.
{"formula": "ScWN3", "space_group": "P2_1/m", "property": "point defect", "of": {"defect": "Sc vacancy"}, "method": {"name": "r²SCAN supercell at one k-point, searched from several starting structures in PBEsol, corrected for its size, and set against HSE06's band edges", "program": "VASP 6.6.1, with our DFT code for the band edges and the permittivity, and pydefect 0.10.1 for the correction"}, "notes": ["Charges from +3 to −3 were calculated, in a supercell of 80 atoms whose images lie 10.6 Å apart. There, at one mean-value k-point, away from Γ, VASP relaxed 51 defect structures with PBEsol, and then, with r²SCAN, the best at each charge that the defect held. A relaxation stops, often at its first step in the second functional, once it is predicted to gain under 4 meV more in the first or 8 meV in the second, and that gain is counted. One that runs out of steps may have up to 50 meV left. The size correction (after Kumagai and Oba) uses a static permittivity of 14 to 24 by axis.", "At a charge of −1 or above, the vacancy's holes can bond the anions around it in many ways. So further starting structures brought those anions together, or moved one towards the empty site. The most promising new structures, if any, were also relaxed in r²SCAN, and count where it finds them clearly lower. A still lower one isn't ruled out.", "The remaining notes are on the crystal's structure and ground state.", "The gap in r²SCAN is typically 20 to 30% too narrow, by our tests."], "caution": "Some of these results are doubtful; see the notes after them.", "values": {"host_band_gap_eV": 2.58, "stable_charges": null, "transition_levels": [{"charges": "+3/+2", "above_valence_band_eV": 1.28, "below_conduction_band_eV": 1.3}, {"charges": "+2/+1", "above_valence_band_eV": null, "below_conduction_band_eV": null}, {"charges": "+1/-3", "above_valence_band_eV": null, "below_conduction_band_eV": null}], "formation_energy_with_fermi_level_at_valence_band_top_eV": {"+3": 1.01, "+2": 2.29, "+1": null, "0": 5.78, "-1": 7.12, "-3": 9.29}, "formation_energy_with_fermi_level_in_mid_gap_eV": null, "growth_for_these_energies": {"chemical_potentials_from_elements_at_0_K_eV": {"Sc": -4.36}, "in_equilibrium_with": ["solid ScN from the Materials Project"]}, "unpaired_electrons": {"+3": 0, "+2": 1, "+1": 0, "-3": 0}, "capture_of_a_carrier": {"charge_before": 3, "captures": "electron", "zero_phonon_line_eV": 1.3, "relaxation_energy_eV": 0.4, "mean_phonon_energy_meV": 75, "huang_rhys_factor": 5.3, "classical_barrier_to_nonradiative_capture_eV": 0.52, "emission_peak_if_radiative_eV": 0.9, "emission_width_at_300_K_eV": 0.43}}, "structure": {"cell": {"a": 5.319, "b": 3.466, "c": 7.907, "beta": 107.91}, "sites": [["Sc", "2e", 0.0291, 0.25, 0.3276], ["W", "2e", 0.4823, 0.25, 0.8165], ["N", "2e", 0.2062, 0.25, 0.606], ["N", "2e", 0.6291, 0.25, 0.1129], ["N", "2e", 0.783, 0.25, 0.759]], "relaxed_in": "r²SCAN", "starting_structure": "a calculated one from the Open Quantum Materials Database"}, "ground_state": {"method": "r²SCAN", "program": "our DFT code", "energy_above_hull_meV_per_atom": 4, "magnetic_order": "none"}, "notes_on_the_results": {"notes": ["Aligned by the mean electrostatic potential, HSE06's valence-band top lies 0.43 eV below r²SCAN's, and its conduction-band bottom 0.34 eV above r²SCAN's, whose gap is 1.81 eV with the supercell's settings. These values leave out spin–orbit coupling, which hardly changes the ground state's gap. Unless it is said below, a deep level stays put while those edges move, so its depth changes by that edge's shift.", "At a charge of −3, its 6 nearest N (at first 2.11 to 2.29 Å away) move about 0.2 Å outwards. At a charge of +2, with one unpaired electron and 52% of the atoms' spin on one N and one W, one N atom nearby moves 2.0 Å, and then has 2 N at 1.36 to 1.39 Å. At a charge of +3, one N atom nearby moves 2.1 Å, into the empty site, and then has 2 N at 1.32 Å.", "At a charge of −1 it or the atoms near it can rearrange, but the best such structure that was found misses being stable by 0.62 eV where it comes nearest: one N atom nearby moves 1.1 Å, and then has 1 N at 1.40 Å, while one other N atom moves 0.6 Å towards the site.", "By these energies the crystal can't form from N₂ at 1000 K and 1 bar (−1.03 eV for N), so, of the growths that its competing phases allow, the one that needs the least of that gas is taken, whether or not it is the best. These energies put the crystal 3 meV per atom above its competing phases of other formulas, which is within the functional's error, so it is taken as level with them, which narrows the chemical potentials' range or fixes them.", "At a charge of +3 the defect can capture an electron from the conduction-band bottom, which frees 1.30 eV. The atoms then move, by 1.6 amu^½ Å in mass-weighted distance, and give 0.40 eV to phonons, so the emission peaks at 0.90 eV. Of that relaxation, 0.13 eV is the correction for the cell's size, mostly for the ions' polarisation beyond it. The motion and its forces are only those within the cell. By the forces that set off that motion, the phonons' mean energy is 75 meV, and so the Huang–Rhys factor is 5.3. That makes the band 0.41 eV wide at half its height in the cold, and 0.43 eV at 300 K. The two states' parabolas cross 0.52 eV up, which is the classical barrier to capture without light. Any error in HSE06's gap passes into these energies. Stiff modes rule the phonons' mean energy, so the Huang–Rhys factor is a lower bound. In our tests in GaN, this method's emission peaks were 0.15 to 0.9 eV too low.", "The closed shell at a charge of +1 came out unstable beside a stable open one, from whose structure it wasn't started. So a lower form or spin of it may have been missed, and its energy and levels aren't settled. That charge may be the lowest in mid-gap, so the energy there isn't settled. With the Fermi level at the valence-band top, W on Sc's site and a distant vacancy of W together cost 3.5 eV less, so there this vacancy may turn into such a pair.", "These numbers aren't settled, and are only for information. The charges that came out stable are +3, +2 and −3. With the Fermi level at the valence-band top, the formation energy came out at 3.86 eV at a charge of +1 and 8.70 eV at −2. Counted from the valence-band top, the runs put the level (+2/−3) at 1.40 eV. In mid-gap the formation energy came out at 4.88 eV.", "Its structure at a charge of +1 isn't described here, and may differ by bonds that are broken or made. Only the nearest neighbours are listed, so longer bonds may be left out. HSE06 often makes so wide a gap too narrow, by a few tenths of an eV or, in the widest, by over 2 eV, so levels may lie further from one edge or both than is given, and one just inside the true gap may be missed. The edges' error also passes into the formation energies of charged states, and of those with a shallow or localised carrier."], "on_the_method": {"known_error": "This sort of defect wasn't checked systematically, but donors' levels deeper than 0.1 eV were 0.4 eV from measured ones on average, and anion vacancies' 0.6 eV; formation energies were 0.5 eV off for Schottky and Frenkel pairs, nearly all in halides, and a like calculation of neutral oxygen vacancies was 0.8 eV off."}}, "run_times": {"this_property": ["Our DFT code, r²SCAN single point (10 atoms, 72 k-points): 7 s on 4 vCPUs (AMD EPYC).", "Our DFT code, HSE06 single point with band energies (10 atoms, 72 k-points, bands at 4 k-points): 72 s on 16 vCPUs (AMD EPYC).", "Our DFT code, r²SCAN single point with band energies (10 atoms, 150 k-points, bands at 4 k-points): 8 s on 4 vCPUs (AMD EPYC).", "Our DFT code, r²SCAN DFPT Γ-point phonons, permittivity and Born charges with their ground state (10 atoms, 120 k-points, further k-points of its own for the field's response): 31 s on 16 vCPUs (AMD EPYC).", "pydefect, finite-size charge corrections, 62 runs: 2 to 4 s each on 4 vCPUs, summing to 2.5 min.", "Its runs, timed or not, include those on the perfect crystal, and any on an element, but not those behind its hull of competing phases."]}}